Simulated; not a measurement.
{"material": "amorphous Al₃₈Hf₃₇Si₂₅ oxide", "family": "amorphous high-κ oxides", "design": {"base": "Al", "second": "Hf", "second_percent": 37, "third": "Si", "third_percent": 25, "fourth": null, "fourth_percent": 0, "nitrogen": 0}, "nominal_atomic_percent": {"Al": 13.52, "Hf": 13.17, "O": 64.41, "Si": 8.9}, "method": "One cell of this glass, which learned potentials quenched from the melt and DFT then relaxed. One cell's values scatter about the glass's. Springs kept the hot anions from pairing. So fast a quench leaves more disorder than a real glass has, and the composition may really crystallise or unmix. VASP then calculated the cells in r²SCAN+rVV10 at one k-point, without spin. A cell counts as relaxed if no force is over 0.15 eV/Å. A learned potential proposes how the ions follow a strain or a field, and directions in which it slides are pinned. That can leave one cell's modulus a fifth too high. The moduli are Voigt's averages, an upper bound. Neighbours are counted within 1.32 times the cation's usual distance to its three nearest anions, and their means are over the cations. The mean bond length averages each kind of bond's median. The formation energy is from the elements' crystals and molecules, whose runs had their own cutoff and k-meshes, with no correction. The electrons' responses are plain r²SCAN's. The spectrum is of independent electrons on a finer mesh, with the empty bands raised by HSE06's shift. Tauc's line is fitted where α is 30,000 to 200,000 per cm, and no gap is given where it ends well below the cells' lowest transitions. The index is at 633 nm, from ε∞ in a finite field, with that spectrum's dispersion.", "check_against_measurements": {"summary": "Against measurements on dense films and bulk glasses of oxides and oxynitrides, this method's mean error, and its root-mean-square error in a change, were: density 1% low and 5% (45 cases); Young's modulus 18% low and 21% (29 cases); index 1% high and 3% (34 cases); dielectric constant κ 3% low and 37% (76 cases); Tauc gap 13% low and 23% (31 cases, and 1 with no value). Over amorphous materials of all sorts, they were 1% high and 2% for 50 bond lengths, and 1% high and 13% for 53 coordination numbers. No formation energy or thermal conductivity was compared.", "properties": {"density": {"bar": "met", "least_change_taken_as_resolved": "12%"}, "Young's modulus": {"bar": "missed, with an error in a change of 21% (23% among films), against a bar of 11% and 64% for predicting no change", "least_change_taken_as_resolved": "26%"}, "refractive index": {"bar": "missed, with an error in a change of 4.1% among films, against a bar of 3.5% and 19% for predicting no change", "least_change_taken_as_resolved": "7%"}, "dielectric constant κ": {"bar": "missed, with an error in a change of 37% (45% among films), against a bar of 15% and 90% for predicting no change", "least_change_taken_as_resolved": "57%"}, "Tauc gap": {"bar": "missed, with an error in a change of 23%, against a bar of 9% and 39% for predicting no change", "least_change_taken_as_resolved": "26%"}, "mean bond length": {"bar": "missed, with an error in a change of 2.7% among films, against a bar of 2% and 22% for predicting no change", "least_change_taken_as_resolved": "4%"}, "mean coordination number": {"bar": "missed, with an error in a change of 13% (15% among films), against a bar of 10% and 69% for predicting no change", "least_change_taken_as_resolved": "17%"}}}, "atoms_in_the_cell": {"Al": 14, "Hf": 13, "O": 65, "Si": 9}, "density_g_per_cm3": 5.342, "youngs_modulus_gpa": 110.922, "mean_coordination": 5.0, "mean_bond_length_angstrom": 1.904, "formation_energy_ev_per_atom": -3.315, "bulk_modulus_gpa": 84.214, "shear_modulus_gpa": 43.313, "failures": [], "structure_from_the_learned_potential": {"cubic_cell_side_angstrom": 10.766, "positions_angstrom": {"Al": [[5.123, 5.339, 2.297], [0.633, 1.225, 9.765], [6.6, 0.499, 5.416], [9.296, 7.05, 5.518], [3.856, 8.99, 8.363], [3.413, 6.352, 9.398], [4.184, 0.777, 10.116], [2.204, 3.229, 8.518], [9.778, 3.693, 10.283], [0.571, 4.262, 2.172], [2.494, 5.922, 3.502], [4.128, 3.601, 4.916], [8.3, 4.907, 2.084], [0.122, 0.99, 7.081]], "Hf": [[2.839, 8.953, 4.821], [6.802, 2.384, 3.29], [10.591, 7.674, 2.586], [3.324, 0.752, 6.832], [8.816, 10.292, 3.616], [5.953, 2.527, 7.617], [6.23, 2.984, 0.13], [4.377, 0.234, 2.426], [0.822, 10.321, 1.751], [1.403, 1.578, 4.145], [6.707, 4.99, 5.128], [0.701, 4.203, 5.524], [6.188, 8.111, 4.391]], "O": [[8.542, 9.561, 8.071], [9.864, 4.335, 1.214], [4.267, 10.365, 0.626], [3.128, 9.359, 6.81], [8.137, 0.02, 10.278], [2.052, 3.819, 1.439], [10.185, 5.591, 5.215], [1.459, 8.822, 3.245], [3.098, 2.257, 10.346], [6.716, 5.873, 1.504], [0.572, 3.02, 9.753], [4.757, 7.786, 5.769], [0.927, 8.34, 0.775], [5.506, 8.651, 8.704], [3.644, 10.698, 8.732], [4.612, 5.102, 5.898], [0.863, 5.924, 2.779], [10.674, 0.37, 3.486], [8.478, 2.452, 10.541], [7.47, 4.394, 6.981], [7.162, 7.936, 10.731], [10.627, 10.108, 6.626], [2.085, 10.765, 5.241], [9.606, 8.275, 4.222], [0.232, 2.167, 5.814], [7.584, 1.284, 7.742], [9.737, 9.436, 1.927], [1.499, 10.494, 10.437], [5.205, 3.884, 3.455], [9.965, 0.933, 8.64], [7.364, 3.477, 1.656], [9.888, 7.555, 7.021], [2.394, 0.748, 2.499], [3.193, 2.122, 5.143], [8.902, 6.692, 1.844], [2.783, 4.707, 9.739], [5.335, 0.664, 6.642], [7.992, 4.314, 3.788], [4.953, 6.547, 10.121], [3.432, 6.638, 7.691], [8.148, 0.878, 2.078], [6.413, 4.013, 9.131], [1.498, 4.231, 7.276], [7.077, 6.531, 8.529], [0.4, 3.245, 3.558], [0.189, 8.821, 8.963], [7.324, 9.68, 5.046], [4.643, 4.149, 0.781], [10.433, 1.014, 0.634], [3.88, 2.663, 7.749], [3.626, 6.192, 2.289], [7.546, 6.849, 5.434], [5.669, 1.581, 9.597], [4.414, 9.287, 3.646], [8.032, 1.264, 4.593], [5.52, 1.743, 1.63], [5.636, 0.815, 3.932], [1.583, 1.41, 8.061], [5.811, 6.269, 3.757], [7.1, 8.504, 2.566], [8.971, 4.808, 9.248], [2.689, 8.104, 9.566], [5.94, 2.962, 5.55], [2.582, 6.868, 5.091], [2.517, 4.444, 4.465]], "Si": [[6.16, 7.447, 9.52], [8.412, 0.275, 8.689], [3.848, 6.509, 6.17], [10.012, 8.991, 7.632], [3.131, 3.742, 0.296], [7.589, 5.015, 8.478], [1.328, 8.876, 10.067], [7.412, 7.382, 1.441], [8.778, 1.049, 0.589]]}}, "structure_relaxed_by_dft": {"cubic_cell_side_angstrom": 10.745, "positions_angstrom": {"Al": [[5.108, 5.334, 2.288], [0.644, 1.222, 9.743], [6.609, 0.509, 5.432], [9.262, 7.049, 5.499], [3.842, 8.969, 8.35], [3.402, 6.336, 9.399], [4.194, 0.76, 10.103], [2.198, 3.235, 8.49], [9.765, 3.692, 10.251], [0.558, 4.25, 2.163], [2.48, 5.895, 3.499], [4.129, 3.58, 4.897], [8.286, 4.901, 2.079], [0.123, 0.976, 7.057]], "Hf": [[2.81, 8.931, 4.816], [6.818, 2.375, 3.287], [10.573, 7.66, 2.58], [3.306, 0.744, 6.823], [8.822, 10.279, 3.632], [5.931, 2.534, 7.604], [6.225, 2.971, 0.138], [4.389, 0.224, 2.424], [0.835, 10.301, 1.755], [1.424, 1.599, 4.122], [6.682, 4.986, 5.108], [0.671, 4.202, 5.504], [6.164, 8.114, 4.393]], "O": [[8.512, 9.529, 8.06], [9.844, 4.341, 1.193], [4.284, 10.316, 0.628], [3.104, 9.331, 6.802], [8.115, 0.019, 10.261], [2.043, 3.785, 1.451], [10.144, 5.6, 5.156], [1.451, 8.801, 3.245], [3.108, 2.233, 10.336], [6.693, 5.863, 1.494], [0.577, 3.017, 9.724], [4.726, 7.757, 5.758], [0.912, 8.325, 0.781], [5.499, 8.655, 8.679], [3.631, 10.674, 8.72], [4.593, 5.08, 5.88], [0.86, 5.907, 2.762], [10.677, 0.379, 3.478], [8.47, 2.447, 10.508], [7.435, 4.383, 6.965], [7.166, 7.931, 10.703], [10.587, 10.076, 6.601], [2.067, 0.004, 5.237], [9.588, 8.276, 4.221], [0.25, 2.163, 5.807], [7.573, 1.281, 7.701], [9.721, 9.425, 1.932], [1.506, 10.475, 10.416], [5.199, 3.88, 3.439], [9.95, 0.918, 8.621], [7.366, 3.47, 1.646], [9.867, 7.519, 7.012], [2.407, 0.751, 2.484], [3.214, 2.098, 5.128], [8.874, 6.686, 1.856], [2.778, 4.689, 9.731], [5.318, 0.676, 6.635], [7.974, 4.309, 3.777], [4.95, 6.547, 10.105], [3.423, 6.616, 7.693], [8.143, 0.881, 2.083], [6.398, 4.02, 9.127], [1.495, 4.233, 7.244], [7.063, 6.532, 8.501], [0.362, 3.239, 3.548], [0.186, 8.808, 8.95], [7.32, 9.666, 5.051], [4.636, 4.137, 0.792], [10.423, 1.01, 0.636], [3.865, 2.678, 7.732], [3.609, 6.188, 2.286], [7.518, 6.846, 5.429], [5.663, 1.575, 9.563], [4.399, 9.273, 3.66], [8.043, 1.271, 4.606], [5.513, 1.736, 1.624], [5.66, 0.801, 3.926], [1.579, 1.406, 8.041], [5.792, 6.273, 3.743], [7.07, 8.501, 2.563], [8.961, 4.802, 9.209], [2.687, 8.084, 9.558], [5.94, 2.951, 5.52], [2.544, 6.835, 5.09], [2.504, 4.402, 4.442]], "Si": [[6.154, 7.45, 9.497], [8.387, 0.273, 8.667], [3.816, 6.481, 6.166], [9.982, 8.959, 7.622], [3.128, 3.719, 0.307], [7.567, 5.012, 8.456], [1.327, 8.858, 10.052], [7.391, 7.375, 1.441], [8.77, 1.046, 0.592]]}}, "run_times": ["melt and quench on the learned potential PET-MAD-S 1.6 (with VASP's single points, to correct its pressure), 6 runs (96 to 104 atoms): 4,236 to 12,791 s each on 4 vCPUs (AMD EPYC, Intel Xeon).", "r²SCAN+rVV10 relaxation in VASP, 6 runs (96 to 104 atoms): 194 to 612 s each on 16 vCPUs (AMD EPYC, Intel Xeon).", "r²SCAN response to a field in VASP, 4 runs (101 to 104 atoms): 1,368 to 1,709 s each on 16 vCPUs (AMD EPYC).", "r²SCAN+rVV10 force constants in VASP, 4 runs (101 to 104 atoms): 686 to 754 s each on 16 vCPUs (AMD EPYC).", "r²SCAN+rVV10 elastic constants in VASP, 6 runs (96 to 104 atoms): 592 to 1,403 s each on 16 vCPUs (AMD EPYC, Intel Xeon).", "HSE06 levels in VASP, 4 runs (101 to 104 atoms): 127 to 223 s each on 16 vCPUs (AMD EPYC, Intel Xeon).", "r²SCAN optical spectrum in VASP, 4 runs (101 to 104 atoms): 359 to 727 s each on 16 vCPUs (AMD EPYC, Intel Xeon)."]}